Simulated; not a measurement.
{"formula": "La2W2O9", "space_group": "P-1", "property": "barrier to an ion's migration", "of": {"ion": "La", "charge": 3, "mechanism": "vacancy", "path": "the easiest"}, "method": {"name": "r²SCAN in a supercell, on paths from nudged elastic bands in the learned potential PET-MAD", "program": "The DFT code, with UPET 0.3.1 and ASE 3.30 for the paths", "known_error": ""}, "notes": ["The barrier is the least energy, above the lowest form of one isolated vacancy, at which the hops that were found join into an endless path. The energy to make the vacancy, its binding to other defects, and zero-point motion are left out.", "The supercell has 52 atoms and repeats every 8.4 Å, with the crystal's lattice held. The vacancy is made by removing La³⁺, against a uniform background charge, so no polaron goes with it. A real vacancy may take a lower charge than that.", "The potential's own figures come from structures that the learned potential PET-MAD relaxed and DFT didn't. The potential was trained on r²SCAN, and has no notion of charge.", "Within one search, any second potential only recalculates the energies, with no atom moved, and its figures aren't given here.", "An element's sites are numbered in the order in which the structure lists them.", "Fixed settings of the search for hops, unless a run says otherwise: BFGS relaxes the defect's forms to 0.015 eV/Å or for 150 steps, whichever comes first. Each hop is first relaxed halfway along, in up to 5 of the roomiest ways past the atoms in between. Only hops that may bear on a barrier, and a few more, get a band, by one of those ways. Another way gets one only if its middle lies below that band's top, so a lower way can be missed. A band starts with 5 to 9 images between its ends, and has springs of 1 eV/Å² and the improved tangent. FIRE moves it to 0.3 eV/Å or for 25 steps, and then, with its top image climbing and looser limits for the others, to 0.04 eV/Å or for 80 steps. A band that passes a resting place is split there. A top image that hasn't settled is then moved on its own, by BFGS. A hop is given up if its ends relax to other places, if over 0.12 eV/Å is left on its top image, or if an atom jumps over 2.2 Å between images. In a larger cell BFGS relaxes each form and saddle to 0.01 eV/Å or for 110 steps, with a saddle kept from moving along its unstable mode, or along its band if none is found. It counts as lost there if its fastest atom's distance to one of its 4 nearest neighbours changes by over 0.3 Å. Any band still running 120 minutes into the search is stopped, and so is any relaxation at 180 minutes.", "Fixed settings of the denser bands in PET-MAD: up to 12 hops that still have no saddle, and may decide the easiest path or the barrier that was asked for, get such bands from two starts, and keep the lower. Those have 7 to 35 images between their ends, whatever number the run has set, and springs of 5 eV/Å². FIRE moves them whole for up to 250 steps, and only then do their top images climb, by BFGS. They are given up 220 minutes into the search, and in this potential the search's other two limits on time are 180 minutes longer than usual.", "Fixed settings of DFT's correction of a hop: it takes up to 10 quasi-Newton steps, which start from the potential's force constants and move no atom over 0.2 Å. They end once the next is predicted to change the energy by under 0.02 eV, or 0.06 after the last that is allowed, and that change is added. A saddle whose first forces reach 0.15 eV/Å (rms) is also tested by a step off it, if any step is left.", "The values leave out spin–orbit coupling.", "The remaining notes are on the crystal's structure and ground state.", "In a wide-gap oxide of Ti, V, Nb, Ta, Mo or W, the gap in r²SCAN is typically 0 to 15% below the measured edge of absorption, by our tests."], "caution": "Some of these results are doubtful; see the notes after them.", "values": {"barrier_eV": 3.03, "path_crosses_the_crystal": "along a", "hops_calculated_in_DFT": [{"between": "La2 and La2", "length_Å": 4.01, "saddle_above_the_lowest_form_eV": 1.95}, {"between": "La1 and La2", "length_Å": 3.97, "saddle_above_the_lowest_form_eV": 2.63}, {"between": "La1 and La2", "length_Å": 4.07, "direction": "along [2 −1 0]", "saddle_above_the_lowest_form_eV": 3.03}, {"between": "La1 and La1", "length_Å": 4.26, "saddle_above_the_lowest_form_eV": 3.06}, {"between": "La1 and La2", "length_Å": 4.32, "saddle_above_the_lowest_form_eV": 3.17}, {"between": "La1 and La1", "length_Å": 4.13, "saddle_above_the_lowest_form_eV": 3.21}, {"between": "La1 and La2", "length_Å": 4.66, "saddle_above_the_lowest_form_eV": 3.27}], "energy_above_the_lowest_form_eV": {"La1": 0.0, "La2": 0.38}, "neighbours_of_the_moving_ion": {"at_the_limiting_saddle": "4 O at 2.16 to 2.52 Å", "nearest_other_atom_there": "O at 2.61 Å", "nearest_O_when_it_is_on_its_lattice_site": "9 at 2.46 to 2.69 Å"}, "by_the_learned_potential_alone": {"barrier_without_size_correction_eV": null, "energies_along_the_limiting_hop_without_size_correction_eV": [0.99, 1.31, 1.97, 3.07, 3.79, 3.3, 1.78, 1.24, 1.16], "limiting_hop_bows_by_Å": 0.8}}, "structure": {"cell": {"a": 7.048, "b": 7.292, "c": 7.304, "alpha": 70.42, "beta": 83.41, "gamma": 84.98}, "sites": [["La", "2i", 0.124, 0.4123, 0.2708], ["La", "2i", 0.3427, 0.8486, 0.742], ["W", "2i", 0.2219, 0.9385, 0.2711], ["W", "2i", 0.3435, 0.3543, 0.7971], ["O", "2i", 0.0091, 0.0955, 0.2288], ["O", "2i", 0.1581, 0.7459, 0.4909], ["O", "2i", 0.1545, 0.354, 0.65], ["O", "2i", 0.1818, 0.5282, 0.9038], ["O", "2i", 0.2275, 0.8181, 0.0887], ["O", "2i", 0.3127, 0.0899, 0.4166], ["O", "2i", 0.3564, 0.1973, 0.0544], ["O", "2i", 0.4786, 0.4649, 0.292], ["O", "2i", 0.4873, 0.1542, 0.7233]], "relaxed_in": "r²SCAN", "starting_structure": "a measured one from the Crystallography Open Database"}, "ground_state": {"method": "r²SCAN", "program": "dft", "energy_above_hull_meV_per_atom": 0, "magnetic_order": "none"}, "notes_on_the_results": {"notes": ["As the potential relaxes it in this supercell, without DFT, the vacancy is lowest at La2. It is 0.99 eV higher at La1.", "The potential, which knows no charge, moves atoms of another element by over 0.7 Å, so DFT also started the charged vacancy without that move. From both starts DFT left those atoms in the same places, to within 0.6 Å, though these needn't be where the potential put them.", "The potential's figures are counted from its own lowest form, which it puts 0.99 eV below the one that is lowest in r²SCAN.", "The barrier isn't corrected for the strain between the defect and its periodic copies, which is often worth 0.1 eV. The potential's correction, from a cell of 312 atoms (16.2 Å), wasn't applied, since the potential misses r²SCAN's energy for a form or saddle here by over 0.2 eV. With the larger cell's energies, the potential's own barrier would go from 3.79 to 3.10 eV. No elastic band was run there, and its forms and saddles were only relaxed again, so one of them may have turned into another. By a sum over point charges, the charge's interaction with its copies makes the barrier too high by about 2.7 eV divided by the static permittivity, which wasn't calculated.", "On the potential's vacancy and saddle, r²SCAN found forces of 0.34 eV/Å (rms). Relaxing them in r²SCAN moved atoms by up to 0.11 Å. That took 2 steps for the vacancy and 2 steps for the saddle.", "Joining hops into one network in all three directions takes 3.21 eV, by a calculation that rests partly on structures which only the potential relaxed.", "The potential's own barrier has no value, since the vacancy's forms shift against each other by 4.11 eV between supercells of 52 and 312 atoms. Taken as they stand, its energies give 3.79 eV in this supercell. The potential's own barrier is rough, as any over 3 eV is, since a potential learns few cells that are so squeezed.", "The search follows a limited number of forms and hops, and can miss a lower path. Of 10 candidate hops, 7 were followed to a saddle. The search dropped 3 of the 10 beforehand, for lying over about 5 eV halfway or for sliding to another resting place."]}, "run_times": {"this_property": ["The learned potential PET-MAD, relaxations and nudged elastic bands for a vacancy's hops, then single points of the smaller cell in PET-OMat (51 atoms, at least 7 paths, minima and saddles relaxed again with 311 atoms): 18 min on 16 vCPUs (AMD EPYC).", "The learned potential PET-MAD, finite-difference Hessian to precondition DFT's steps, 10 runs (51 atoms): 31 to 57 s each on 4 vCPUs, summing to 6.2 min.", "r²SCAN single point, 40 runs (51 atoms, 1 k-point, charged cell): 10 to 23 s each on 4 vCPUs (AMD EPYC), summing to 10 min.", "r²SCAN single point, 8 runs (51 atoms, 1 k-point, charged cell): 10 to 12 s each on 4 vCPUs (AMD EPYC), summing to 90 s.", "Together these used 5.9 vCPU-hours."]}}